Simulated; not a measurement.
{"series": "Crystals of M(C7H13N)Cl2H (C7H13N is C1CN2CCC1CC2)", "what_changes": "the metal M, or the crystal's form", "about": "These values are gathered from the members' own records, and the series may have further members that aren't given here. A pair of members is compared in the methods that have both. The methods disagree on it if two put it in opposite orders, each by more than any stated margin, and it's otherwise too close to tell if one is within that margin. Signs are counted likewise. A percentage is null where the mean size is within the margin. Agreement between methods doesn't show that they're right.", "quantities": [{"quantity": "the static energy of sublimation, in kJ/mol", "methods_and_checks": ["Plane-wave PAW DFT in VASP 6.6.1, at 520 eV, without spin–orbit coupling. rev-vdW-DF2 relaxed the crystal, with its cell and in its starting symmetry unless a mode at Γ proved clearly unstable, and the free molecule. r²SCAN-D4, r²SCAN+rVV10 and, in all but the dearest crystals, PBE0-D4 are single points on those structures. The compound is taken to stay this crystal and to evaporate whole: melting, other crystal forms, the loss of a ligand and decomposition weren't calculated, so a value doesn't show that it can be sublimed. In a check against measurements, rev-vdW-DF2 met our marks for enthalpies and temperatures, but missed our mark for changes between like compounds. They're mostly halides, carbonyls, cyclopentadienyls and β-diketonates, with no amide or alkoxide. Some vibrations, single points and gases' shapes were redone after its first scores. On 69 measured crystals the enthalpy's mean error was 13% in rev-vdW-DF2, 13% in r²SCAN-D4, 19% in r²SCAN+rVV10 and 11% in PBE0-D4, with biases of +8%, +3%, +17% and +3%. Part of that is the measurements', as two of one compound differ by 13% on average, in the 39 that have several. In rev-vdW-DF2 the change between 92 like pairs was off by 14 kJ/mol (81% of its mean size), with the right sign in 40 of the 53 changes of 10 kJ/mol or more. On 29, the kelvins at which a measured pressure is reached were off by 8%, 12%, 8% and 12%, in that order of methods, and the pressures by a mean 1.0, 1.6, 1.0 and 1.7 powers of ten. For the 16 metal-organics, hypothetical packings included, log10 of the calculated pressure over the measured one averaged +1.2, +1.9, +0.1 and +2.4, and 9 M(acac)3's entropies of sublimation were 12 to 20% too high, which r²SCAN+rVV10's high enthalpies offset. Hypothetical packings were off by 24% in 25 enthalpies and 15% in 6 temperatures, in rev-vdW-DF2. The worst temperature, ZrBr4's, was off by -44%."], "members": [{"member": "Al(C7H13N)Cl2H in Pbcm, hypothetical, packed as its analogue in COD 7110361", "rev-vdW-DF2": 111.2, "r²SCAN-D4": 99.3, "r²SCAN+rVV10": 110.9, "PBE0-D4": 99.6}, {"member": "Ga(C7H13N)Cl2H in Pbcm, COD 7110361", "rev-vdW-DF2": 111.7, "r²SCAN-D4": 103.9, "r²SCAN+rVV10": 113.9, "PBE0-D4": 106.6}], "agreement": {"margin": 2.0, "all methods": {"on_each_member's_sign": {"agree": 2, "disagree": 0}, "on_each_pair's_order": {"agree": 0, "disagree": 0, "too_close_to_tell": 1}}, "r²SCAN-D4 against rev-vdW-DF2": {"on_each_member's_sign": {"agree": 2, "disagree": 0}, "on_each_pair's_order": {"agree": 0, "disagree": 0, "too_close_to_tell": 1}, "mean_difference": -9.85, "mean_absolute_difference_as_percent_of_the_mean_size": 8.8, "mean_absolute_difference_in_changes_between_members_as_percent_of_their_mean_size": null}, "r²SCAN+rVV10 against rev-vdW-DF2": {"on_each_member's_sign": {"agree": 2, "disagree": 0}, "on_each_pair's_order": {"agree": 0, "disagree": 0, "too_close_to_tell": 1}, "mean_difference": 0.95, "mean_absolute_difference_as_percent_of_the_mean_size": 1.1, "mean_absolute_difference_in_changes_between_members_as_percent_of_their_mean_size": null}, "PBE0-D4 against rev-vdW-DF2": {"on_each_member's_sign": {"agree": 2, "disagree": 0}, "on_each_pair's_order": {"agree": 0, "disagree": 0, "too_close_to_tell": 1}, "mean_difference": -8.35, "mean_absolute_difference_as_percent_of_the_mean_size": 7.5, "mean_absolute_difference_in_changes_between_members_as_percent_of_their_mean_size": null}}}, {"quantity": "the temperature at which the crystal's vapour pressure is 133 Pa, in K", "methods_and_checks": ["Plane-wave PAW DFT in VASP 6.6.1, at 520 eV, without spin–orbit coupling. rev-vdW-DF2 relaxed the crystal, with its cell and in its starting symmetry unless a mode at Γ proved clearly unstable, and the free molecule. r²SCAN-D4, r²SCAN+rVV10 and, in all but the dearest crystals, PBE0-D4 are single points on those structures. The compound is taken to stay this crystal and to evaporate whole: melting, other crystal forms, the loss of a ligand and decomposition weren't calculated, so a value doesn't show that it can be sublimed. Every method shares rev-vdW-DF2's harmonic vibrations. The crystal has no thermal expansion or disorder, which overstates the entropy of sublimation and the pressure. The gas is ideal, with one conformer and any mirror image. Above its melting point the real pressure is the liquid's, which is lower. In a check against measurements, rev-vdW-DF2 met our marks for enthalpies and temperatures, but missed our mark for changes between like compounds. They're mostly halides, carbonyls, cyclopentadienyls and β-diketonates, with no amide or alkoxide. Some vibrations, single points and gases' shapes were redone after its first scores. On 69 measured crystals the enthalpy's mean error was 13% in rev-vdW-DF2, 13% in r²SCAN-D4, 19% in r²SCAN+rVV10 and 11% in PBE0-D4, with biases of +8%, +3%, +17% and +3%. Part of that is the measurements', as two of one compound differ by 13% on average, in the 39 that have several. In rev-vdW-DF2 the change between 92 like pairs was off by 14 kJ/mol (81% of its mean size), with the right sign in 40 of the 53 changes of 10 kJ/mol or more. On 29, the kelvins at which a measured pressure is reached were off by 8%, 12%, 8% and 12%, in that order of methods, and the pressures by a mean 1.0, 1.6, 1.0 and 1.7 powers of ten. For the 16 metal-organics, hypothetical packings included, log10 of the calculated pressure over the measured one averaged +1.2, +1.9, +0.1 and +2.4, and 9 M(acac)3's entropies of sublimation were 12 to 20% too high, which r²SCAN+rVV10's high enthalpies offset. Hypothetical packings were off by 24% in 25 enthalpies and 15% in 6 temperatures, in rev-vdW-DF2. The worst temperature, ZrBr4's, was off by -44%."], "members": [{"member": "Al(C7H13N)Cl2H in Pbcm, hypothetical, packed as its analogue in COD 7110361", "rev-vdW-DF2": 431.0, "r²SCAN-D4": 382.0, "r²SCAN+rVV10": 430.0, "PBE0-D4": 383.0}, {"member": "Ga(C7H13N)Cl2H in Pbcm, COD 7110361", "rev-vdW-DF2": 435.0, "r²SCAN-D4": 403.0, "r²SCAN+rVV10": 444.0, "PBE0-D4": 414.0}], "agreement": {"margin": 5.0, "all methods": {"on_each_member's_sign": {"agree": 2, "disagree": 0}, "on_each_pair's_order": {"agree": 0, "disagree": 0, "too_close_to_tell": 1}}, "r²SCAN-D4 against rev-vdW-DF2": {"on_each_member's_sign": {"agree": 2, "disagree": 0}, "on_each_pair's_order": {"agree": 0, "disagree": 0, "too_close_to_tell": 1}, "mean_difference": -40.5, "mean_absolute_difference_as_percent_of_the_mean_size": 9.4, "mean_absolute_difference_in_changes_between_members_as_percent_of_their_mean_size": null}, "r²SCAN+rVV10 against rev-vdW-DF2": {"on_each_member's_sign": {"agree": 2, "disagree": 0}, "on_each_pair's_order": {"agree": 0, "disagree": 0, "too_close_to_tell": 1}, "mean_difference": 4.0, "mean_absolute_difference_as_percent_of_the_mean_size": 1.2, "mean_absolute_difference_in_changes_between_members_as_percent_of_their_mean_size": null}, "PBE0-D4 against rev-vdW-DF2": {"on_each_member's_sign": {"agree": 2, "disagree": 0}, "on_each_pair's_order": {"agree": 0, "disagree": 0, "too_close_to_tell": 1}, "mean_difference": -34.5, "mean_absolute_difference_as_percent_of_the_mean_size": 8.0, "mean_absolute_difference_in_changes_between_members_as_percent_of_their_mean_size": null}}}]}